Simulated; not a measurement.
{"formula": "TiMn2Ga4", "space_group": "I4/mmm", "property": "optical response and colour of a metal", "method": {"name": "r²SCAN", "program": "dft", "known_error": "In our tests on 21 metals, its reflectance near 633 nm missed the measured one by 4 percentage points in the median, but by 19 to 28 in copper, TiN and AuAl₂, and in an earlier test by 38 in VN."}, "notes": ["The spectrum is that of independent particles, without local fields or spin–orbit coupling. The free electrons' damping isn't calculated, but taken as 0.1 eV. The transitions between bands are smeared by 0.1 eV, and their lifetimes, which would smooth peaks and dips, are left out.", "A reflectance is a flat surface's at normal incidence, and the colour is that of its mirror reflection in daylight. They and ε are means over polarisations. The film is free-standing and has that mean ε, and the sunlight is AM1.5G. The sphere is far smaller than the wavelength, and a value for a range is a mean over photon energy.", "These are the figures of the magnetic order that is given, and can change much with that order. The plasma energy and colour can be far off if the moments are false.", "The lowest plasmon is taken as the first energy at which ε₁ rises through zero with an ε₂ under 2, or under 5 if that zero is sharp. The strongest peak of energy loss can lie far higher. Over 8 eV ε₁ often grazes zero, so the plasmon can be many eV wide, and another zero could have counted. Its energy hasn't been tested against measurement.", "The remaining notes are on the crystal's structure and ground state.", "r²SCAN can give a metal moments that are too large, or that the real one lacks, and can choose the wrong order."], "structure": {"cell": {"a": 6.323, "c": 5.147}, "sites": [["Ti", "2a", 0, 0, 0], ["Mn", "4d", 0, 0.5, 0.25], ["Ga", "8h", 0.2993, 0.2993, 0]], "relaxed_in": "r²SCAN", "starting_structure": "a calculated one from the Alexandria database"}, "values": {"unscreened_plasma_energy_of_free_electrons_eV": 3.63, "least_unscreened_plasma_energy_over_polarisations_eV": 3.38, "polarisation_of_plasmon_and_onset": "none, as they are those of the mean ε", "lowest_plasmon_eV": 16.07, "interband_onset_eV": null, "reflectance_percent": {"450 nm": 48, "550 nm": 50, "633 nm": 48, "650 nm": 48}, "permittivity_at_633_nm": {"ε1": 7.3, "ε2": 19}, "interband_ε2": {"0.5 eV": 41, "0.75 eV": 37, "1 eV": 29, "1.25 eV": 24, "1.5 eV": 20, "2 eV": 19, "3 eV": 17, "5 eV": 12}, "colour_CIELAB": {"L*": 76, "a*": -1, "b*": 2, "C*": 2}, "sunlight_absorbed_by_an_opaque_piece_percent": 47, "daylight_through_a_10_nm_film_percent": 23, "width_of_hyperbolic_range_eV": 0.0, "absorption_of_a_small_sphere_in_water_um2_per_um3": {"400 to 700 nm": 12, "700 to 1350 nm": 5.6}, "mean_interband_ε2_from_800_to_2500_nm": 30}, "ground_state": {"method": "r²SCAN", "program": "dft", "energy_above_hull_meV_per_atom": 74, "magnetic_order": "ferrimagnetic"}, "notes_on_the_results": {"notes": ["The free electrons' plasma energy is 3.63 eV (3.7 across c and 3.4 along c). The mean ε₁ first rises through zero at 0.91 eV, but with an ε₂ of 33 that is too damped to count as a plasmon. The lowest zero that is sharp, or has little loss, is the plasmon at 16.07 eV.", "Up to 8 eV, the mean ε₂ of the transitions between bands has a local peak of 15 at 5.6 eV. It is already over 1 at 0.3 eV, the lowest energy that is looked at, so no onset is given. A clear window, in which it stays under 1 just above the plasmon, is looked for only where the plasmon lies under 5 eV.", "The absorption of a small sphere of it in water has no strong, clear peak between 0.5 and 5 eV, but rises to 39 μm² per μm³ by 5 eV. The sphere's plasmon needs ε₁ near −3.5 and a small ε₂.", "From 3.84 eV to 4.50 eV, ε₁ is negative for one polarisation and positive for another, and that is the widest of several such stretches. But to count as hyperbolic it has to be larger in size than ε₂ in both, and no such range is 0.05 eV wide. Within that stretch it comes nearest at 4.20 eV, where ε is 1.2 + 12i across c and −1.3 + 13i along c."]}, "run_times": {"this_property": ["r²SCAN single point with independent-particle optics (7 atoms, 1,280 k-points, 320-point k-mesh for the optics, 97 bands, k·p interpolation between the k-points, spin-polarised): 1.8 min on 4 vCPUs (AMD EPYC)."]}}